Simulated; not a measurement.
{"formula": "Sr2GeSe4", "space_group": "Ama2", "property": "dielectric response", "method": {"name": "r²SCAN perturbation theory for the field, and r²SCAN+rVV10 finite displacements for the vibrations, at 0 K", "program": "dft", "known_error": "In our tests against measurements, in r²SCAN, electronic permittivities of main-group and closed-shell compounds were typically 4% too high (65 crystals), and static ones under 20 were 4% off (85, mostly measured at room temperature)."}, "notes": ["The indices and the reflectance, at normal incidence, hold well below the gap and above the vibrations, and the polarisability is by Clausius and Mossotti's relation. A single permittivity is a mean over directions, and the single index and the reflectance follow from the mean electronic permittivity. The principal indices are listed lowest first, and the birefringence is their spread.", "Tensors have x along a and y in the plane of a and b, and a Born tensor is that of the atom at its site's listed position, with a row for each direction of the field. An element's sites are numbered in the structure's order.", "The listed frequencies are harmonic, at Γ and transverse, with each degenerate set given once. Stability away from Γ wasn't calculated.", "The static permittivity is for a cell that keeps its shape, so it leaves out any part from a piezoelectric strain.", "The remaining notes are on the crystal's structure and ground state.", "The gap in r²SCAN+rVV10 is typically 20 to 30% too narrow, by our tests."], "values": {"static_permittivity": 11.0, "electronic_permittivity": 5.53, "ionic_permittivity": 5.49, "refractive_index": 2.35, "principal_refractive_indices": [2.313, 2.349, 2.393], "birefringence": 0.08, "reflectance_below_the_gap": 0.163, "electronic_polarisability_Å3_per_formula_unit": 28.9, "static_permittivity_tensor": [[11.2, 0, 0], [0, 11.1, 0], [0, 0, 10.7]], "electronic_permittivity_tensor": [[5.52, 0, 0], [0, 5.35, 0], [0, 0, 5.73]], "born_charges_e": [{"site": "Sr1", "mean": 2.51, "tensor": [[2.75, 0.37, 0], [0.12, 2.58, 0], [0, 0, 2.22]]}, {"site": "Sr2", "mean": 2.55, "tensor": [[2.3, 0, 0], [0, 2.25, 0.24], [0, -0.14, 3.1]]}, {"site": "Ge", "mean": 2.62, "tensor": [[2.59, 0, 0], [0, 2.52, -0.01], [0, -0.26, 2.76]]}, {"site": "Se1", "mean": -2.06, "tensor": [[-1.84, 0, 0], [0, -2.06, 0.2], [0, 0.21, -2.27]]}, {"site": "Se2", "mean": -1.87, "tensor": [[-1.63, 0, 0], [0, -2.18, 0.12], [0, 0.16, -1.79]]}, {"site": "Se3", "mean": -1.88, "tensor": [[-2.08, -0.06, 0.08], [-0.05, -1.55, -0.22], [0.05, -0.14, -2.01]]}], "infrared_active_frequencies_cm-1": [49, 50, 59, 65, 70, 78, 84, 94, 98, 103, 117, 117, 121, 128, 128, 131, 132, 134, 138, 143, 153, 180, 184, 191, 202, 206, 262, 263, 273, 279, 283], "permittivity_that_each_adds": [0.81, 0.12, 0.0, 0.15, 0.53, 0.01, 0.4, 0.63, 0.1, 0.24, 0.06, 0.1, 0.15, 0.06, 0.05, 0.06, 0.16, 0.0, 0.05, 0.19, 0.08, 0.43, 0.5, 0.1, 0.0, 0.0, 0.03, 0.16, 0.18, 0.14, 0.01], "other_optical_frequencies_cm-1": [39, 51, 85, 105, 110, 139, 152, 286], "highest_polar_longitudinal_frequency_cm-1": 293}, "structure": {"cell": {"a": 10.277, "b": 10.537, "c": 7.426}, "sites": [["Sr", "4a", 0, 0, 0], ["Sr", "4b", 0.25, 0.1921, 0.4456], ["Ge", "4b", 0.25, 0.2749, 0.9635], ["Se", "4b", 0.25, 0.0763, 0.8119], ["Se", "4b", 0.25, 0.4312, 0.7342], ["Se", "8c", 0.0605, 0.2828, 0.1435]], "relaxed_in": "r²SCAN+rVV10", "starting_structure": "a measured one from the Crystallography Open Database"}, "ground_state": {"method": "r²SCAN+rVV10", "program": "dft", "energy_above_hull_meV_per_atom": 0, "magnetic_order": "none"}, "notes_on_the_results": {"notes": ["Of the 5.49 that the ions add to the mean permittivity, 0.81 comes from the vibration at 49 cm⁻¹ (kinetic energy 58% Sr and 40% Se), 0.63 from that at 94 cm⁻¹ (61% Sr and 33% Se) and 0.53 from that at 70 cm⁻¹ (47% Sr and 46% Se). The polar vibrations' mean frequency, weighted by what each adds and taken over inverse squares, is 83 cm⁻¹.", "The lowest optical vibration's kinetic energy is 63% Sr and 36% Se, and the highest one's 61% Ge and 38% Se."]}, "run_times": {"this_property": ["r²SCAN+rVV10 finite-difference Γ-point phonons with their ground state (14 atoms, 48 k-points): 3.0 min on 16 vCPUs (AMD EPYC).", "r²SCAN DFPT permittivity and Born charges with their ground state (14 atoms, 48 k-points, further k-points of its own for the field's response): 40 s on 16 vCPUs (AMD EPYC).", "Together these used 59 vCPU-minutes."]}}